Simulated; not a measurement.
{"formula": "Ti", "space_group": "P6_3/mmc", "property": "relaxed structure and ground state", "method": {"name": "vdW-DF3-opt2", "program": "VASP 6.6.1", "in_general": "The crystal is relaxed with density functional theory in VASP, a plane-wave PAW code, using vdW-DF3-opt2, a nonlocal van der Waals functional, with spin. DFT starts from a learned potential's guess (PET-MAD or PET-OMat) where that lies near the starting structure, and from the starting structure too where the guess goes far. A few collinear magnetic orders are tried wherever a moment survives, and the relaxation keeps the starting symmetry unless such an order lowers it. All this is at 0 K, for perfectly ordered crystals, without zero-point energy, spin–orbit coupling or a Hubbard U. VASP gives the energies, forces and stresses, and our own optimiser moves the atoms and the cell, with the stress corrected for the finite cutoff."}, "structure": {"cell": {"a": 2.909, "c": 4.605}, "sites": [["Ti", "2c", "1/3", "2/3", 0.25]], "relaxed_in": "vdW-DF3-opt2", "starting_structure": "a measured one from the Crystallography Open Database", "before_relaxation": {"space_group": "P6_3/mmc", "cell": {"a": 2.95, "c": 4.686}, "sites": [["Ti", "2c", "1/3", "2/3", 0.25]]}}, "values": {"volume_Å3_per_atom": 16.87, "density_g_per_cm3": 4.71, "formation_energy_eV_per_atom": 0.012, "band_gap_eV": 0.0, "magnetic_order": "none"}, "measured": ["Measured at an unlisted temperature: a = 2.950 Å and c = 4.686 Å (Acta Geologica Sinica 87, 1275, 2013; COD 9017383). The relaxed volume is 4.4% smaller."], "notes_on_the_results": {"notes": ["Relaxed Ti: space group P6_3/mmc, 2 atoms in the primitive cell, 16.87 Å³ per atom, 4.71 g/cm³", "Neighbours: Ti has 12 Ti (6 at 2.85 and 6 at 2.91 Å) [anticuboctahedron].", "Formation energy: 0.012 eV per atom, from ω-Ti (space group P6/mmm; vdW-DF3-opt2 puts this form 12 meV per atom lower than hcp Ti).", "Magnetism: no moments. No lower state came from starting with parallel or opposed spins.", "Band gap (vdW-DF3-opt2): none, so it is a metal. The density of states at the Fermi level, averaged over about 0.1 eV, is 0.96 per eV per atom."]}, "run_times": {"this_calculation": ["VASP, vdW-DF3-opt2 single point, 7 runs (light settings): from 17 s (2 atoms, 1,352 k-points, spin-polarised) to 72 s (4 atoms, 784 k-points, spin-polarised) on 16 vCPUs, summing to 3.9 min.", "The learned potential PET-OMat, finite-difference Hessian to precondition DFT's relaxation, 2 runs (2 atoms): 9 to 12 s each on 4 vCPUs (Intel Xeon).", "VASP, vdW-DF3-opt2 relaxation, 2 runs (2 atoms, 3 steps): 65 s (1,764 k-points) and 94 s (3,888 k-points) on 16 vCPUs.", "VASP, vdW-DF3-opt2 single point with band energies (2 atoms, 1,764 k-points, bands at 259 k-points): 52 s on 16 vCPUs (Intel Xeon).", "Together these used 2.0 vCPU-hours."]}}